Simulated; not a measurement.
{"formula": "B4C", "space_group": "Cm", "property": "spontaneous polarisation and its reversal", "method": {"name": "r²SCAN, with a search for a non-polar structure from which the Berry phase could be followed, at 0 K", "program": "The DFT code, with our own scripts for that search"}, "notes": ["The reference was relaxed with its symmetry held, and is given with its own axes, origin and order of sites.", "The remaining notes are on the crystal's structure and ground state.", "The gap in r²SCAN is typically 20 to 30% too narrow, by our tests."], "caution": "Some of these results are doubtful; see the notes after them.", "values": {"spontaneous_polarisation_μC_per_cm2": null, "switching_barrier_upper_bound_meV_per_atom": null, "polar_well_depth_upper_bound_meV_per_atom": null, "ideal_switching_field_upper_bound_MV_per_cm": null, "reference_energy_above_the_crystal_meV_per_atom": 550, "reference_structure": {"space_group": "C2/m", "cell": {"a": 8.477, "b": 5.899, "c": 5.248, "beta": 121.87}, "sites": [["B", "4i", 0.2079, 0, 0.1094], ["B", "4i", 0.4608, 0, 0.8032], ["B", "8j", 0.0974, 0.3402, 0.5016], ["B", "8j", 0.1905, 0.2679, 0.2774], ["C", "2a", 0, 0, 0], ["C", "4i", 0.321, 0, 0.9287]]}}, "structure": {"cell": {"a": 8.753, "b": 5.594, "c": 5.045, "beta": 118.8}, "sites": [["B", "2a", 0, 0, 0], ["B", "2a", 0.1852, 0, 0.6568], ["B", "2a", 0.3834, 0, 0.6312], ["B", "2a", 0.6939, 0, 0.8083], ["B", "4b", 0.0249, 0.1625, 0.324], ["B", "4b", 0.1327, 0.2568, 0.1185], ["B", "4b", 0.2509, 0.2543, 0.5141], ["B", "4b", 0.3566, 0.161, 0.304], ["C", "2a", 0.1965, 0, 0.9944], ["C", "2a", 0.5729, 0, 0.9232], ["C", "2a", 0.8177, 0, 0.701]], "relaxed_in": "r²SCAN", "starting_structure": "a calculated one from the Alexandria database"}, "ground_state": {"method": "r²SCAN", "program": "dft", "energy_above_hull_meV_per_atom": 0, "magnetic_order": "none"}, "notes_on_the_results": {"notes": ["No polarisation or barrier is given. The reference is a non-polar structure halfway to the reversed crystal, but it has no gap, or one under 0.15 eV, in r²SCAN (whose gaps are usually too narrow). Routes that move the atoms far, as a large turn of a group does, or that shear the cell much, as sliding layers do, aren't tried.", "The reference lies so high that it says little of how firmly the crystal is polar, and no depth is given for the polar well."], "on_the_method": {"known_error": "In our tests on eight crystals a second program repeated the reference's energy within about 4 meV per atom, but those references all had sound paths to their crystals, and lay less than 200 meV per atom above them."}}, "run_times": {"this_property": ["r²SCAN relaxation (15 atoms, 80 k-points, 23 steps): 62 s on 4 vCPUs (AMD EPYC).", "r²SCAN relaxation (15 atoms, 7×7×7 k-mesh, 10 steps): 40 s on 16 vCPUs (AMD EPYC).", "r²SCAN single point (15 atoms, 810 k-points): 8 s on 16 vCPUs (Intel Xeon).", "Together these used 17 vCPU-minutes."]}}